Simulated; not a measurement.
{"formula": "Hf2ON2", "space_group": "P1", "property": "relaxed structure and formation energy", "method": {"name": "r²SCAN", "program": "dft", "known_error": "On compounds other than oxides and halides in our tests, it missed measured formation enthalpies by 0.06 eV per atom and volumes by 1.6% on average. Its competing phases and elements may have used any of our builds. Put on one zero, their energies agreed within 0.13 meV per atom in nine of ten, but about one magnetic run in fifty ended in another state."}, "notes": ["A learned potential took the relaxation's first steps, and DFT finished it. No distortion of lower symmetry was looked for, except any that an order of spins or orbitals brings, so the crystal may be unstable against one.", "The values with spin–orbit coupling rest on a further run, with no atom moved. All the others leave it out.", "The hull is built from a list of measured and predicted phases of these elements, in the same method. Most of those were relaxed by a learned potential and then loosely by DFT, which in a few left the potential's cell as it was.", "In our tests the cohesive energies of 22 transition metals missed by 0.4 eV per atom on average, and a compound carries its elements' errors in proportion.", "A label such as Hf1 counts that element's sites, in the structure's order.", "The formation energy is relative to hcp Hf, O₂ molecules and N₂ molecules.", "The gap in r²SCAN is typically 20 to 30% too narrow, by our tests."], "values": {"formation_energy_eV_per_atom": -2.464, "energy_above_hull_meV_per_atom": 6, "cohesive_energy_eV_per_atom": 7.49, "band_gap_eV": 2.42, "gap_is_direct": true, "least_direct_gap_eV": 2.42, "density_g_per_cm3": 10.49, "volume_Å3_per_atom": 12.69, "magnetic_order": "none", "formation_energy_with_spin_orbit_eV_per_atom": -2.46, "band_gap_with_spin_orbit_eV": 2.41, "least_direct_gap_with_spin_orbit_eV": 2.41, "dimensions_of_bonding": 3, "is_polar": true, "nearest_neighbours_Å": {"Hf–N": 2.05, "Hf–O": 2.08}, "neighbours": {"Hf1 and Hf3": "3 N at 2.05 to 2.12 Å and 3 O at 2.17 to 2.30 Å", "Hf2, Hf4, Hf5, Hf8 and Hf14": "4 N at 2.07 to 2.29 Å and 2 O at 2.14 to 2.33 Å", "Hf6": "3 N (2 at 2.10 and 1 at 2.19 Å) and 3 O (1 at 2.12, 1 at 2.18 and 1 at 2.19 Å)", "Hf7": "4 O at 2.08 to 2.20 Å and 2 N at 2.10 and 2.13 Å", "Hf9, Hf12, Hf13, Hf15 and Hf16": "5 N at 2.09 to 2.25 Å and 1 O at 2.19 to 2.31 Å", "Hf10": "4 N (1 at 2.08, 1 at 2.09 and 2 at 2.17 Å) and 2 O at 2.25 and 2.28 Å [HfN₄O₂ octahedron, angles 76 to 103°]", "Hf11": "2 O at 2.12 and 2.21 Å and 4 N (2 at 2.13, 1 at 2.17 and 1 at 2.22 Å)", "O1, O2, O3, O4, O6 and O7": "4 Hf at 2.08 to 2.33 Å", "O5 and O8": "4 Hf at 2.12 to 2.24 Å", "N1, N2, N3, N4, N5, N6, N8, N9, N10, N11, N13, N14 and N16": "4 Hf at 2.05 to 2.25 Å", "N7 and N15": "4 Hf at 2.10 to 2.29 Å", "N12": "4 Hf at 2.08 to 2.15 Å"}, "shortest_distances_of_other_pairs_Å": {"Hf–Hf": 3.2}, "lowest_mixture_of_other_formulas": [{"formula": "Hf3O3N2", "space_group": "Cmc2_1", "share_of_atoms": 0.533, "formation_energy_eV_per_atom": -2.988, "structure_is_from": "our own calculations"}, {"formula": "Hf3N4", "space_group": "Pnma", "share_of_atoms": 0.467, "formation_energy_eV_per_atom": -1.873, "structure_is_from": "the Materials Project"}], "energy_above_that_mixture_meV_per_atom": 3}, "structure": {"cell": {"a": 8.684, "b": 8.703, "c": 8.708, "alpha": 109.33, "beta": 109.51, "gamma": 109.39}, "sites": [["Hf", "1a", 0, 0, 0], ["Hf", "1a", 0.0101, 0.5, 0.5016], ["Hf", "1a", 0.036, 0.2511, 0.7815], ["Hf", "1a", 0.2265, 0.4716, 0.2614], ["Hf", "1a", 0.2621, 0.2144, 0.4668], ["Hf", "1a", 0.2725, 0.7152, 0.9689], ["Hf", "1a", 0.3003, 0.0375, 0.7523], ["Hf", "1a", 0.4831, 0.7432, 0.7117], ["Hf", "1a", 0.5101, 0.001, 0.4894], ["Hf", "1a", 0.5303, 0.5073, 0.0077], ["Hf", "1a", 0.5488, 0.2533, 0.2856], ["Hf", "1a", 0.7275, 0.9585, 0.2493], ["Hf", "1a", 0.7551, 0.7825, 0.5299], ["Hf", "1a", 0.7696, 0.2968, 0.0369], ["Hf", "1a", 0.7929, 0.5306, 0.7409], ["Hf", "1a", 0.9803, 0.7546, 0.2206], ["O", "1a", 0.0552, 0.9895, 0.766], ["O", "1a", 0.0639, 0.7807, 0.0134], ["O", "1a", 0.2375, 0.7772, 0.7392], ["O", "1a", 0.2675, 0.2704, 0.7287], ["O", "1a", 0.2849, 0.238, 0.2262], ["O", "1a", 0.2885, 0.5127, 0.0482], ["O", "1a", 0.5558, 0.0291, 0.7769], ["O", "1a", 0.7884, 0.2304, 0.2672], ["N", "1a", 0.0089, 0.4627, 0.7349], ["N", "1a", 0.024, 0.5448, 0.2754], ["N", "1a", 0.2409, 0.9575, 0.475], ["N", "1a", 0.2532, 0.4657, 0.5156], ["N", "1a", 0.4645, 0.9669, 0.2257], ["N", "1a", 0.4765, 0.727, 0.45], ["N", "1a", 0.5003, 0.2602, 0.0321], ["N", "1a", 0.5177, 0.7343, 0.9622], ["N", "1a", 0.5436, 0.2743, 0.5446], ["N", "1a", 0.7433, 0.4907, 0.9544], ["N", "1a", 0.7447, 0.7663, 0.7746], ["N", "1a", 0.7518, 0.7271, 0.2706], ["N", "1a", 0.7752, 0.5336, 0.4843], ["N", "1a", 0.7886, 0.047, 0.5361], ["N", "1a", 0.9653, 0.2254, 0.984], ["N", "1a", 0.9786, 0.0157, 0.2351]], "relaxed_in": "r²SCAN", "before_relaxation": {"source": "a calculated one from the Materials Project", "space_group": "P1", "cell": {"a": 8.653, "b": 8.672, "c": 8.678, "alpha": 109.34, "beta": 109.51, "gamma": 109.4}, "sites": [["Hf", "1a", 0, 0, 0], ["Hf", "1a", 0.0095, 0.5, 0.5013], ["Hf", "1a", 0.0359, 0.2511, 0.7818], ["Hf", "1a", 0.2255, 0.471, 0.261], ["Hf", "1a", 0.2616, 0.2142, 0.4666], ["Hf", "1a", 0.2715, 0.7148, 0.9683], ["Hf", "1a", 0.2997, 0.0375, 0.7521], ["Hf", "1a", 0.4821, 0.7433, 0.7113], ["Hf", "1a", 0.5094, 0.0008, 0.4894], ["Hf", "1a", 0.5292, 0.5071, 0.0075], ["Hf", "1a", 0.5483, 0.2532, 0.2859], ["Hf", "1a", 0.7267, 0.9585, 0.2492], ["Hf", "1a", 0.7546, 0.7829, 0.5302], ["Hf", "1a", 0.7687, 0.2966, 0.0369], ["Hf", "1a", 0.7927, 0.531, 0.741], ["Hf", "1a", 0.9791, 0.7543, 0.22], ["O", "1a", 0.055, 0.9902, 0.7663], ["O", "1a", 0.063, 0.7803, 0.0126], ["O", "1a", 0.237, 0.7772, 0.7388], ["O", "1a", 0.2672, 0.2702, 0.7286], ["O", "1a", 0.2844, 0.2377, 0.2264], ["O", "1a", 0.2876, 0.5122, 0.0478], ["O", "1a", 0.555, 0.0294, 0.7768], ["O", "1a", 0.7877, 0.2305, 0.2673], ["N", "1a", 0.0085, 0.4626, 0.7346], ["N", "1a", 0.0231, 0.5447, 0.2752], ["N", "1a", 0.2402, 0.9574, 0.4745], ["N", "1a", 0.2522, 0.4653, 0.5151], ["N", "1a", 0.4638, 0.9666, 0.2254], ["N", "1a", 0.4756, 0.7269, 0.45], ["N", "1a", 0.4996, 0.2601, 0.0322], ["N", "1a", 0.5167, 0.7338, 0.9617], ["N", "1a", 0.5433, 0.2743, 0.5444], ["N", "1a", 0.7425, 0.4908, 0.9543], ["N", "1a", 0.7443, 0.7667, 0.7746], ["N", "1a", 0.751, 0.7273, 0.2705], ["N", "1a", 0.7748, 0.5339, 0.4846], ["N", "1a", 0.7879, 0.047, 0.5362], ["N", "1a", 0.9649, 0.2255, 0.9844], ["N", "1a", 0.9779, 0.0153, 0.2348]]}}, "notes_on_the_results": {"notes": ["Through its 1 to 4 O and 2 to 5 N, each Hf shares edges with 6 Hf, and corners with 6 Hf (Hf–N/O–Hf 120 to 131°).", "The crystal lies 6 meV per atom above another structure of this formula, one from the Materials Project in space group P1 too but with its atoms arranged differently. That structure has a formation energy of −2.470 eV per atom and 12.7 Å³ per atom, and is listed with 40 atoms in its primitive cell. On its own mesh of k-points, that structure's gap is 2.4 eV in r²SCAN.", "No moments survive from a start with parallel spins.", "The band gap is direct, at Γ."]}, "run_times": {"relaxation_and_ground_state": ["The learned potential PET-MAD, first guess at the structure, which DFT may not use (40 atoms): 15 s on 4 vCPUs (AMD EPYC).", "r²SCAN single point, 3 runs (40 atoms): from 10 s (18 k-points) to 2.4 min (96 k-points) on 16 vCPUs, summing to 3.2 min.", "r²SCAN relaxation (40 atoms, 3×3×3 k-mesh, 5 steps): 32 s on 16 vCPUs (AMD EPYC).", "r²SCAN single point with band energies, 2 runs (40 atoms, 3×3×3 k-mesh): 61 s (bands at 44 k-points) and 1.7 min (bands at 119 k-points) on 16 vCPUs.", "r²SCAN+SOC single point with band energies (40 atoms, 18 k-points, bands at 11 k-points): 2.2 min on 16 vCPUs (Intel Xeon).", "Together these used 2.3 vCPU-hours."]}}